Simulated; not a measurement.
{"title": "GaCl₃(g) → GaCl₂* + Cl*, at whichever two nearby dimer atoms give the lowest path (bare Si and bare Si) on Si(001)-2×1", "sort": "dissociative adsorption", "process": "epitaxy on Si from the vapour, or its doping, pretreatment or contamination", "equation": "GaCl₃(g) → GaCl₂* + Cl*", "surface": "Si(001)-2×1: rows of dimers, eight to a cell. It is clean. The site is whichever two nearby dimer atoms give the lowest path (Si and Si), which are bare. In the equation, * marks a group on the surface.", "molecules": ["gallium trichloride"], "series": [{"series": "dissociative adsorption, as the reaction changes (crystal: Si; face: (001)-2×1; cover of the other sites: none; at whichever two nearby dimer atoms give the lowest path (bare Si and bare Si))", "what_changes": "the reaction", "here": "GaCl₃(g) → GaCl₂* + Cl*"}, {"series": "dissociative adsorption, as the crystal changes (reaction: GaCl₃(g) → GaCl₂* + Cl*; face: (001)-2×1; cover of the other sites: none; site: whichever two nearby dimer atoms give the lowest path)", "what_changes": "the crystal", "here": "Si, at whichever two nearby dimer atoms give the lowest path (bare Si and bare Si)"}], "method": {"slab": "The slab has 7 atomic layers, and was built at the bulk's r²SCAN+rVV10 lattice constants. Its lowest two layers are held, as is the underside's ending of H. The top's reconstruction and cover were chosen, and weren't tested against others. For this record DFT relaxed all but the 64 held atoms of the slab's 144 (Si₁₁₂H₃₂), in a periodic cell of 15.37 by 15.37 Å at 90° (2.36 nm²) that is 27.5 Å high.", "dft": "Plane-wave PAW DFT in our DFT code, with a cutoff of 510 eV (around which the plane waves fade out), the single k-point (0.25, 0.25), Gaussian smearing of 0.02 eV and a dipole correction. Each gas is one molecule in a box, at the same cutoff. Structures were converged on r²SCAN+rVV10's own forces, to 0.03 eV/Å unless a doubt says otherwise, by our optimiser, in which a learned potential only chooses the next point. Each energy is then a single point with a search for lower electronic states, magnetic ones included. The values in HSE06-D3(BJ), rev-vdW-DF2 and RPBE are such single points on r²SCAN+rVV10's structures, and not those methods' own minima or saddles. RPBE has no dispersion term, so can put a state that dispersion binds, as it does a large adsorbed molecule, far too high.", "search": "Paths were searched with the potential PET-MAD (PET-MAD-S 1.6, learned from r²SCAN without spin), with D3(BJ) added. From 10 choices of reacting atoms it relaxed 112 poses with the bonds half made, tried to climb from 20 of them to saddles, and drove the bonds from 10 other starts, and found 12 paths, repeats included. The choices were of these sorts: the two halves go to the two atoms of one dimer; the two halves go to neighbouring atoms of two dimers in one row; the two halves go to facing atoms of two dimer rows; the two halves go to opposite ends of two neighbouring dimers. One of the lowest paths was then tried in DFT. A lower path, or another reaction altogether, may exist. Any barrier between the gas and the path's start wasn't searched for in DFT.", "zero_point_terms": "They are harmonic, from the vibrations of 10 atoms at and around the reacting bonds, with all the others held. Each is for r²SCAN+rVV10's own states, and needn't suit a method whose value is between others. "}, "known_errors": ["This sort of step missed our check against measurements. Against 3 measured activation energies of hydrides' and HCl's sticking on Si(001) and Ge(001), with zero-point terms added and the lowest of our mechanisms for each, r²SCAN+rVV10 was off by 0.33 eV on average (98% of their mean size), and too low in each. On the same structures the error was 0.26 eV (77%) in HSE06-D3(BJ), 0.21 eV (62%) in rev-vdW-DF2, 0.19 eV (57%) in RPBE. An apparent activation energy of sticking is only a rough measure of the saddle's energy from the gas.", "In 94 random steps of this kind, a second search with two to four times the tries found a path more than 0.1 eV lower, or one with no barrier, in 6, where barriers averaged 1.0 eV. Six slower ones hadn't ended, and neither search can find a mechanism that wasn't among its routes.", "On our structures, mostly of non-metals, VASP's single points repeated 133 of r²SCAN+rVV10's barriers to 0.008 eV on average (1% of their mean size), and 159 reaction energies to 0.012 eV (1%). A finer k-mesh moved such values by under 0.01 eV on average (under 1%), and by 0.17 eV at most.", "Energies are electronic ones, extrapolated to no smearing, with no zero-point, thermal or entropy terms and no spin–orbit coupling. They hold for this slab and coverage, and the slab's size wasn't varied for this case."], "doubts": ["Some of these results are doubtful; see the notes after them."], "reacting_bonds": {"site_and_mechanism": "the two halves go to the two atoms of one dimer", "bonds_to_form": ["Ga145–Si11", "Cl146–Si12"], "bonds_to_break": ["Ga145–Cl146"]}, "outcome": "No barrier was found along this path. DFT followed it downhill to the reacted state. It starts 0.28 eV below the reactants apart, with the gas's nearest atom 4.2 Å from one of the surface's. That took a rough scan of the bonds' lengths out of a shallow minimum, which rose by no more than 0.01 eV.", "values": [{"quantity": "barrier from the path's start to its end", "definition": "No saddle was found, in r²SCAN+rVV10. The other methods didn't test that.", "eV": {"r²SCAN+rVV10": 0.0}}, {"quantity": "reaction energy", "definition": "The energy of the path's end less that of the reactants apart. It's negative where the step releases energy. The product is the minimum in which this path ends, and may not be the lowest.", "eV": {"r²SCAN+rVV10": -2.95, "HSE06-D3(BJ)": -3.06, "rev-vdW-DF2": -2.81, "RPBE": -2.03}, "agreement": "The slab's 3 methods with dispersion agree on the sign, and span 0.25 eV, or 8% of r²SCAN+rVV10's value. RPBE, without dispersion, has the same sign as r²SCAN+rVV10.", "zero_point_term_to_add_eV": {"r²SCAN+rVV10": 0.04}}], "notes": ["A separate search over sites and conformers found no product of this equation alone that lies more than 0.05 eV below this path's.", "HSE06-D3(BJ)'s values are less sure, since the program warned of the surface before the step and the path's end (dispersion reference change)."], "states": {"about": "All of these are r²SCAN+rVV10's, unless a key names another method. An atom's number is its place in the cell, and a bonded neighbour is any atom within about 1.3 times the sum of the covalent radii, which at a saddle can be a mere contact. Energies count from the surface before the step, with any arriving gas far away. Bader's charges are left out where their basins were doubtful, and on a slab with covalent bonds between like atoms, where their signs can mislead. Löwdin's are on another scale, and are too positive by the electrons that their orbitals miss, as their mean shows. A slab's gap and edges are those of the whole thin slab at its k-points, surface states and underside included, so they aren't the material's own. Those points omit Γ, so they can overstate even the slab's gap, and serve only to compare states. Where a molecule has no bound empty level, its LUMO is a state of its box. The dipole is the whole cell's, and is positive where its positive end is on top.", "in_order": [{"state": "the surface before the step", "is": "a minimum", "bonded_neighbours_Å": {"Si11": "Si12 2.34, Si23 2.39, Si27 2.39", "Si12": "Si24 2.33, Si28 2.33, Si11 2.34"}, "loewdin_charges_e": {"Si11": -0.12, "Si12": 0.24, "mean of all atoms": 0.04}, "gap_eV": {"r²SCAN+rVV10": 0.58, "HSE06-D3(BJ)": 0.96}, "band_edges_from_the_vacuum_eV": {"r²SCAN+rVV10": {"highest_filled": -5.34, "lowest_empty": -4.76}, "HSE06-D3(BJ)": {"highest_filled": -5.51, "lowest_empty": -4.55}}, "dipole_e_Å": -0.33}, {"state": "the arriving gas", "is": "a molecule of GaCl₃", "lengths_Å": {"Ga145–Cl146": 2.1}, "bonded_neighbours_Å": {"Ga145": "Cl146 2.10, Cl147 2.10, Cl148 2.10", "Cl146": "Ga145 2.10"}, "loewdin_charges_e": {"Ga145": 0.85, "Cl146": -0.21, "mean of all atoms": 0.05}, "homo_lumo_gap_eV": {"r²SCAN+rVV10": 5.66, "HSE06-D3(BJ)": 6.6}}, {"state": "the path's start", "is": "no minimum, but the point from which DFT's free relaxation began, as the potential's search placed it", "energy_eV": -0.28, "lengths_Å": {"Ga145–Si11": 4.2, "Cl146–Si12": 4.32, "Ga145–Cl146": 2.11}}, {"state": "the path's end", "is": "a minimum", "energy_eV": -2.95, "lengths_Å": {"Ga145–Si11": 2.37, "Cl146–Si12": 2.11, "Ga145–Cl146": 3.37}, "bonded_neighbours_Å": {"Si11": "Si27 2.34, Si23 2.35, Si12 2.40, Ga145 2.37", "Si12": "Cl146 2.11, Si28 2.36, Si24 2.36, Si11 2.40", "Ga145": "Cl148 2.11, Cl147 2.40, Si11 2.37", "Cl146": "Si12 2.11"}, "loewdin_charges_e": {"Si11": -0.01, "Si12": 0.37, "Ga145": 0.56, "Cl146": -0.22, "mean of all atoms": 0.04}, "gap_eV": {"r²SCAN+rVV10": 0.6, "HSE06-D3(BJ)": 0.98}, "dipole_e_Å": -0.36, "other_bonds_since_the_reactants": "Si15–Cl147 formed"}]}, "structures": {"about": "Positions in Å of the reacting groups and the atoms that hold them, with the vacuum along +z. The slab is periodic in its plane, so two bonded atoms may be printed a cell apart. The minima and saddles are r²SCAN+rVV10's.", "the path's start": "Si11 8.31 7.71 15.31; Si12 10.55 7.70 14.57; Si15 8.68 11.54 14.55; Si23 7.79 5.89 13.83; Si24 11.42 5.68 13.81; Si27 7.79 9.51 13.82; Si28 11.43 9.72 13.82; Ga145 8.65 9.07 19.27; Cl146 10.67 9.07 18.67; Cl147 7.52 10.84 19.11; Cl148 7.84 7.42 20.27", "the path's end": "Si11 8.47 7.75 14.80; Si12 10.87 7.73 14.89; Si15 8.62 11.47 14.84; Si23 7.75 5.76 13.78; Si24 11.42 5.70 13.82; Si27 7.83 9.65 13.59; Si28 11.43 9.72 13.77; Ga145 8.00 8.54 16.99; Cl146 11.29 7.80 16.95; Cl147 7.70 10.92 16.88; Cl148 7.60 8.18 19.04"}, "notes_on_the_results": {"doubts": ["Off the path, the search met a minimum at -2.67 eV in r²SCAN+rVV10, in which bonds have already changed (Si15–Cl148 formed, and Ga145–Cl146 and Ga145–Cl148 parted). So there may be an easier way, and no value counts from it."]}, "run_times": ["relaxations with the learned potential PET-MAD and D3(BJ) (144 atoms): 34 s on 8 vCPUs (AMD EPYC).", "r²SCAN+rVV10 relaxation in our DFT code, with the learned potential PET-MAD choosing the steps, 12 runs (144 to 148 atoms): 44 to 842 s each on 16 vCPUs (AMD EPYC, Intel Xeon).", "r²SCAN+rVV10 single point in our DFT code, with a search for lower electronic states, 14 runs (144 to 148 atoms): 110 to 530 s each on 16 vCPUs (AMD EPYC, Intel Xeon, Intel Xeon 6975P-C).", "search for the step's paths with the learned potential PET-MAD and D3(BJ) (148 atoms): 1,965 s on 16 vCPUs (Intel Xeon).", "r²SCAN+rVV10 relaxation of a molecule in our DFT code, with the learned potential PET-MAD choosing the steps (4 atoms): 15 s on 8 vCPUs (AMD EPYC).", "r²SCAN+rVV10 single point of a molecule in our DFT code, with a search for lower electronic states (4 atoms): 17 s on 8 vCPUs (AMD EPYC).", "r²SCAN+rVV10 search for saddles and their ends in our DFT code, with the learned potential PET-MAD choosing the steps (148 atoms): 378 s on 16 vCPUs (AMD EPYC).", "rev-vdW-DF2 single point of a molecule in our DFT code, with a search for lower electronic states (4 atoms): 13 s on 8 vCPUs (AMD EPYC).", "RPBE single point of a molecule in our DFT code, with a search for lower electronic states (4 atoms): 8 s on 8 vCPUs (AMD EPYC).", "HSE06-D3(BJ) single point of a molecule in our DFT code, with a search for lower electronic states (4 atoms): 15 s on 8 vCPUs (AMD EPYC).", "rev-vdW-DF2 single point in our DFT code, with a search for lower electronic states (144 atoms): 59 s on 16 vCPUs (AMD EPYC).", "RPBE single point in our DFT code, with a search for lower electronic states (144 atoms): 51 s on 16 vCPUs (AMD EPYC).", "HSE06-D3(BJ) single point in our DFT code, with a search for lower electronic states (144 atoms): 22 s on one H200.", "rev-vdW-DF2 single points on 2 structures in our DFT code, with a search for lower electronic states (148 atoms): 274 s on 16 vCPUs (Intel Xeon).", "RPBE single points on 2 structures in our DFT code, with a search for lower electronic states (148 atoms): 190 s on 16 vCPUs (AMD EPYC).", "HSE06-D3(BJ) single points on 2 structures in our DFT code, with a search for lower electronic states (148 atoms): 41 s on one H200.", "r²SCAN+rVV10 force constants by finite differences in our DFT code, 3 runs (144 to 148 atoms): 368 to 2,394 s each on 16 vCPUs (AMD EPYC, Intel Xeon).", "r²SCAN+rVV10 force constants by finite differences in our DFT code (4 atoms): 50 s on 8 vCPUs (AMD EPYC).", "search for the lowest product with the learned potential PET-MAD and D3(BJ) (148 atoms): 378 s on 16 vCPUs (Intel Xeon)."]}